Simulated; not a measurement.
{"series": "ZrO2 with 2 Al on cation sites, 2 X on cation sites and 2 anion vacancies, in a cell of 32 formula units, stress-free", "what_changes": "the element X", "about": "These values are gathered from the members' own records, and the series may have further members that aren't given here. A pair of members is compared in the methods that have both. The methods disagree on it if two put it in opposite orders, each by more than any stated margin, and it's otherwise too close to tell if one is within that margin. Signs are counted likewise. A percentage is null where the mean size is within the margin. Agreement between methods doesn't show that they're right.", "quantities": [{"quantity": "the monoclinic (P2₁/c) phase's energy over the polar phase's, in meV per formula unit", "methods_and_checks": ["DFT, from structures that the learned potential PET-MAD proposed. Each semilocal functional has its own relaxations, and any other method is a single point on those of r²SCAN+rVV10. The nearest checks against measurements follow, for r²SCAN+rVV10. The tetragonal phase's energy over the monoclinic's at 0 K, against the heats of that change in hot HfO2 and ZrO2: 28% too high on 2 values (mark 30%); the change is 98% off. This missed our marks. Whether the dopants with which one lab found a high remanent polarisation (Y, La, Sr, Ba, Nd, Sm and Er) favour polar over monoclinic HfO2, at 6.25%, more than those with a low one (Al, Ga, In, Mg, Co and Ni): 42 of 42 pairs go the right way. This met our marks. The order within either group wasn't tested. Which way HfO2's phases move with more Y, Sr, Ba, Mg or Ce, against experiment: 5 of 6 go the right way. This met our marks. The wrong one is Mg's."], "members": [{"member": "Y", "note": "Its own record lists a doubt. Of two searches for the stress-free polar phase, before any neutral vacancy was added, the less distorted cell was kept, which lay 13% of the way to another phase or variant. The other, at 38%, was 8 meV per formula unit lower in r²SCAN+rVV10.", "r²SCAN+rVV10": -36.8, "r²SCAN": -51.1, "PBEsol": -53.4, "LDA": -41.5, "HSE06": -65.1}, {"member": "Gd", "note": "Its own record lists a doubt. Of two searches for the stress-free polar phase, before any neutral vacancy was added, the less distorted cell was kept, which lay 14% of the way to another phase or variant. The other, at 27%, was 7 meV per formula unit lower in r²SCAN+rVV10.", "r²SCAN+rVV10": -33.5, "r²SCAN": -46.7, "PBEsol": -49.8, "LDA": -39.6, "HSE06": -56.2}, {"member": "Ga", "note": "Its own record lists a doubt. The cell that is listed as the polar phase is strongly distorted, and lies 32% of the way to the tetragonal phase.", "r²SCAN": -41.4, "PBEsol": -45.3, "LDA": -34.8, "HSE06": -53.3}, {"member": "Sc", "note": "The polar phase isn't kept in LDA. Its own record lists a doubt. Of two searches for the stress-free polar phase, before any neutral vacancy was added, the less distorted cell was kept, which lay 23% of the way to another phase or variant. The other, at 30%, was 5 meV per formula unit lower in r²SCAN+rVV10.", "r²SCAN+rVV10": -38.1, "r²SCAN": -51.0, "PBEsol": -53.3, "HSE06": -63.1}]}, {"quantity": "the tetragonal (P4₂/nmc) phase's energy over the polar phase's, in meV per formula unit", "methods_and_checks": ["DFT, from structures that the learned potential PET-MAD proposed. Each semilocal functional has its own relaxations, and any other method is a single point on those of r²SCAN+rVV10. The nearest checks against measurements follow, for r²SCAN+rVV10. The tetragonal phase's energy over the monoclinic's at 0 K, against the heats of that change in hot HfO2 and ZrO2: 28% too high on 2 values (mark 30%); the change is 98% off. This missed our marks. Whether the dopants with which one lab found a high remanent polarisation (Y, La, Sr, Ba, Nd, Sm and Er) favour polar over monoclinic HfO2, at 6.25%, more than those with a low one (Al, Ga, In, Mg, Co and Ni): 42 of 42 pairs go the right way. This met our marks. The order within either group wasn't tested. Which way HfO2's phases move with more Y, Sr, Ba, Mg or Ce, against experiment: 5 of 6 go the right way. This met our marks. The wrong one is Mg's."], "members": [{"member": "Y", "note": "Its own record lists a doubt. Of two searches for the stress-free polar phase, before any neutral vacancy was added, the less distorted cell was kept, which lay 13% of the way to another phase or variant. The other, at 38%, was 8 meV per formula unit lower in r²SCAN+rVV10.", "r²SCAN+rVV10": -58.3, "r²SCAN": -49.6, "PBEsol": -54.0, "LDA": -76.2, "HSE06": -48.3}, {"member": "Gd", "note": "Its own record lists a doubt. Of two searches for the stress-free polar phase, before any neutral vacancy was added, the less distorted cell was kept, which lay 14% of the way to another phase or variant. The other, at 27%, was 7 meV per formula unit lower in r²SCAN+rVV10.", "r²SCAN+rVV10": -63.0, "r²SCAN": -53.9, "PBEsol": -58.8, "LDA": -80.5, "HSE06": -53.5}, {"member": "Ga", "note": "Its own record lists a doubt. The cell that is listed as the polar phase is strongly distorted, and lies 32% of the way to the tetragonal phase. The cell that is listed as tetragonal is so only on average. It has distorted with the cell's own period, and only 62% of the Hf and Zr that could have eight bonds keep them. An undistorted tetragonal phase would lie higher.", "r²SCAN": -20.3, "PBEsol": -23.9, "LDA": -37.3, "HSE06": -18.2}, {"member": "Sc", "note": "The polar phase isn't kept in LDA. Its own record lists a doubt. Of two searches for the stress-free polar phase, before any neutral vacancy was added, the less distorted cell was kept, which lay 23% of the way to another phase or variant. The other, at 30%, was 5 meV per formula unit lower in r²SCAN+rVV10. The cell that is listed as tetragonal is so only on average. It has distorted with the cell's own period, and only 62% of the Hf and Zr that could have eight bonds keep them. An undistorted tetragonal phase would lie higher.", "r²SCAN+rVV10": -44.9, "r²SCAN": -39.7, "PBEsol": -39.2, "HSE06": -38.6}]}, {"quantity": "the polar phase's gap, in eV", "methods_and_checks": ["DFT, from structures that the learned potential PET-MAD proposed. Each semilocal functional has its own relaxations, and any other method is a single point on those of r²SCAN+rVV10. The gap counts a defect's level. The nearest checks against measurements follow. The HSE06 gap, against a film of Hf0.5Zr0.5O2: 6% too high on 1 value (mark 10%). This met our marks."], "members": [{"member": "Y", "note": "Its own record lists a doubt. Of two searches for the stress-free polar phase, before any neutral vacancy was added, the less distorted cell was kept, which lay 13% of the way to another phase or variant. The other, at 38%, was 8 meV per formula unit lower in r²SCAN+rVV10.", "r²SCAN+rVV10": 3.79, "r²SCAN": 3.88, "PBEsol": 3.39, "LDA": 3.32, "HSE06": 4.9}, {"member": "Gd", "note": "Its own record lists a doubt. Of two searches for the stress-free polar phase, before any neutral vacancy was added, the less distorted cell was kept, which lay 14% of the way to another phase or variant. The other, at 27%, was 7 meV per formula unit lower in r²SCAN+rVV10.", "r²SCAN+rVV10": 3.8, "r²SCAN": 3.89, "PBEsol": 3.39, "LDA": 3.32, "HSE06": 4.9}, {"member": "Ga", "note": "Its own record lists a doubt. The cell that is listed as the polar phase is strongly distorted, and lies 32% of the way to the tetragonal phase.", "r²SCAN+rVV10": 4.32, "r²SCAN": 4.33, "PBEsol": 3.8, "LDA": 3.8, "HSE06": 5.44}, {"member": "Sc", "note": "The polar phase isn't kept in LDA. Its own record lists a doubt. Of two searches for the stress-free polar phase, before any neutral vacancy was added, the less distorted cell was kept, which lay 23% of the way to another phase or variant. The other, at 30%, was 5 meV per formula unit lower in r²SCAN+rVV10.", "r²SCAN+rVV10": 4.08, "r²SCAN": 4.14, "PBEsol": 3.64, "HSE06": 5.21}], "agreement": {"margin": 0.03, "all methods": {"on_each_member's_sign": {"agree": 4, "disagree": 0}, "on_each_pair's_order": {"agree": 5, "disagree": 0, "too_close_to_tell": 1}}, "r²SCAN against r²SCAN+rVV10": {"on_each_member's_sign": {"agree": 4, "disagree": 0}, "on_each_pair's_order": {"agree": 5, "disagree": 0, "too_close_to_tell": 1}, "mean_difference": 0.0625, "mean_absolute_difference_as_percent_of_the_mean_size": 1.6, "mean_absolute_difference_in_changes_between_members_as_percent_of_their_mean_size": 14.4}, "PBEsol against r²SCAN+rVV10": {"on_each_member's_sign": {"agree": 4, "disagree": 0}, "on_each_pair's_order": {"agree": 5, "disagree": 0, "too_close_to_tell": 1}, "mean_difference": -0.443, "mean_absolute_difference_as_percent_of_the_mean_size": 11.1, "mean_absolute_difference_in_changes_between_members_as_percent_of_their_mean_size": 20.9}, "HSE06 against r²SCAN+rVV10": {"on_each_member's_sign": {"agree": 4, "disagree": 0}, "on_each_pair's_order": {"agree": 5, "disagree": 0, "too_close_to_tell": 1}, "mean_difference": 1.12, "mean_absolute_difference_as_percent_of_the_mean_size": 27.9, "mean_absolute_difference_in_changes_between_members_as_percent_of_their_mean_size": 5.3}, "LDA against r²SCAN+rVV10": {"on_each_member's_sign": {"agree": 3, "disagree": 0}, "on_each_pair's_order": {"agree": 2, "disagree": 0, "too_close_to_tell": 1}, "mean_difference": -0.49, "mean_absolute_difference_as_percent_of_the_mean_size": 12.3, "mean_absolute_difference_in_changes_between_members_as_percent_of_their_mean_size": 9.4}}}]}